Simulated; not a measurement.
{"material": "amorphous Sn₂₈Zn₂₇In₂₃Mg₂₂ oxide", "family": "amorphous oxide semiconductors", "design": {"base": "Zn", "second": "Sn", "second_percent": 28, "third": "In", "third_percent": 23, "fourth": "Mg", "fourth_percent": 22}, "nominal_atomic_percent": {"In": 9.6, "Mg": 9.19, "O": 58.25, "Sn": 11.69, "Zn": 11.27}, "method": "One cell of this glass, which learned potentials quenched from the melt and DFT then relaxed. One cell's values scatter about the glass's. Springs kept the hot anions from pairing. So fast a quench leaves more disorder than a real glass has, and the composition may really crystallise or unmix. VASP then calculated the cells in r²SCAN+rVV10 at one k-point, without spin. A cell counts as relaxed if no force is over 0.15 eV/Å. A learned potential proposes how the ions follow a strain or a field, and directions in which it slides are pinned. That can leave one cell's modulus a fifth too high. The moduli are Voigt's averages, an upper bound. Neighbours are counted within 1.32 times the cation's usual distance to its three nearest anions, and their means are over the cations. The mean bond length averages each kind of bond's median. The formation energy is from the elements' crystals and molecules, whose runs had their own cutoff and k-meshes, with no correction. The electrons' responses are plain r²SCAN's. ε∞ is from our DFT code, by perturbation theory on a 3×3×3 mesh, with the cells as VASP had relaxed them. The ions' part of κ is VASP's, with Born charges from a finite field at one k-point. The spectrum is VASP's, of independent electrons on a 3×3×3 mesh, with the empty bands raised by HSE06's shift. Tauc's line is fitted where α is 30,000 to 200,000 per cm, and no gap is given where it ends well below the cells' lowest transitions. The index is at 633 nm, from our DFT code's ε∞, with that spectrum's dispersion.", "check_against_measurements": {"summary": "Against measurements on dense films and bulk glasses of oxides and oxynitrides, this method's mean error, and its root-mean-square error in a change, were: density 1% low and 5% (45 cases); Young's modulus 18% low and 21% (29 cases); index 1% high and 3% (34 cases); dielectric constant κ 3% low and 37% (76 cases); Tauc gap 13% low and 23% (31 cases, and 1 with no value). Over amorphous materials of all sorts, they were 1% high and 2% for 50 bond lengths, and 1% high and 13% for 53 coordination numbers. No formation energy or thermal conductivity was compared. Those cases had ε∞ from VASP's finite field at one k-point, so the index and κ with our DFT code's ε∞ haven't been compared with measurements.", "properties": {"density": {"bar": "met", "least_change_taken_as_resolved": "12%"}, "Young's modulus": {"bar": "missed, with an error in a change of 21% (23% among films), against a bar of 11% and 64% for predicting no change", "least_change_taken_as_resolved": "26%"}, "refractive index": {"bar": "missed, with an error in a change of 4.1% among films, against a bar of 3.5% and 19% for predicting no change", "least_change_taken_as_resolved": "7%"}, "dielectric constant κ": {"bar": "missed, with an error in a change of 37% (45% among films), against a bar of 15% and 90% for predicting no change", "least_change_taken_as_resolved": "57%"}, "mean bond length": {"bar": "missed, with an error in a change of 2.7% among films, against a bar of 2% and 22% for predicting no change", "least_change_taken_as_resolved": "4%"}, "mean coordination number": {"bar": "missed, with an error in a change of 13% (15% among films), against a bar of 10% and 69% for predicting no change", "least_change_taken_as_resolved": "17%"}}}, "atoms_in_the_cell": {"In": 10, "Mg": 9, "O": 60, "Sn": 12, "Zn": 12}, "density_g_per_cm3": 5.969, "youngs_modulus_gpa": 114.864, "mean_coordination": 5.256, "mean_bond_length_angstrom": 2.077, "formation_energy_ev_per_atom": -1.915, "static_dielectric_constant": 14.087, "refractive_index": 2.089, "bulk_modulus_gpa": 111.177, "shear_modulus_gpa": 43.253, "electronic_dielectric_constant": 4.146, "hse06_gap_between_levels_at_gamma_ev": 2.483, "failures": [], "structure_from_the_learned_potential": {"cubic_cell_side_angstrom": 10.837, "positions_angstrom": {"In": [[7.544, 8.403, 7.579], [7.634, 3.38, 0.991], [2.759, 2.529, 2.172], [8.012, 3.674, 6.311], [7.406, 7.786, 0.119], [10.205, 8.474, 2.458], [5.124, 10.227, 1.81], [10.53, 1.389, 0.639], [1.529, 7.328, 10.25], [9.955, 2.952, 8.971]], "Mg": [[4.684, 5.169, 7.597], [10.405, 3.763, 3.421], [10.033, 9.815, 9.634], [0.917, 4.289, 0.101], [7.077, 5.273, 9.086], [10.357, 6.451, 5.226], [1.988, 10.184, 1.665], [5.289, 8.045, 5.549], [2.845, 0.535, 6.867]], "O": [[9.094, 9.909, 7.786], [9.143, 7.288, 3.906], [10.146, 10.662, 5.492], [3.525, 0.705, 1.191], [8.618, 9.853, 2.966], [4.098, 3.311, 0.789], [1.189, 5.904, 4.213], [7.406, 5.324, 0.196], [4.23, 3.515, 8.931], [2.283, 0.382, 4.908], [3.111, 8.656, 9.912], [1.94, 2.395, 6.986], [6.385, 7.118, 3.948], [2.455, 5.622, 0.268], [9.518, 1.016, 9.573], [3.966, 2.923, 3.828], [6.853, 9.307, 5.823], [6.96, 0.922, 7.972], [7.578, 1.732, 5.186], [9.478, 7.509, 6.666], [3.571, 4.781, 5.913], [1.148, 1.218, 2.188], [9.733, 3.465, 0.25], [3.521, 0.889, 9.003], [0.527, 5.458, 6.836], [0.004, 5.759, 10.023], [8.228, 9.598, 10.345], [0.706, 10.297, 0.083], [1.317, 10.44, 7.763], [3.551, 7.389, 4.814], [6.426, 4.184, 7.507], [3.979, 9.607, 6.243], [9.255, 7.456, 0.981], [6.041, 0.184, 3.524], [8.387, 1.191, 1.047], [9.715, 1.839, 3.313], [0.928, 2.828, 4.571], [1.036, 2.656, 9.925], [0.87, 9.691, 3.324], [5.835, 9.282, 8.563], [1.196, 7.588, 1.581], [5.784, 0.167, 0.016], [8.94, 4.652, 8.243], [3.55, 9.16, 2.777], [6.71, 2.49, 2.643], [3.975, 5.717, 2.64], [9.634, 2.438, 6.945], [4.802, 1.617, 6.203], [9.217, 4.795, 5.026], [6.597, 2.513, 10.139], [8.1, 7.031, 9.031], [5.807, 8.324, 1.268], [5.628, 6.976, 7.103], [8.844, 4.679, 2.418], [0.139, 8.141, 8.811], [1.18, 4.103, 2.068], [1.187, 8.167, 5.732], [6.442, 4.337, 4.627], [2.976, 6.609, 7.926], [5.221, 6.174, 9.565]], "Sn": [[9.983, 6.379, 8.305], [7.984, 0.9, 3.038], [4.478, 7.837, 8.629], [4.612, 1.757, 10.484], [5.716, 2.087, 4.419], [0.444, 0.826, 4.15], [7.534, 0.574, 9.96], [2.026, 5.934, 2.355], [2.267, 6.339, 6.041], [10.795, 9.291, 6.898], [2.659, 9.25, 4.631], [7.811, 5.672, 3.796]], "Zn": [[5.664, 2.458, 7.861], [2.166, 10.366, 9.508], [7.779, 8.751, 4.27], [0.389, 3.439, 6.362], [4.201, 4.931, 10.575], [5.635, 10.582, 6.929], [8.649, 0.678, 6.653], [4.84, 7.416, 2.606], [9.335, 5.576, 0.623], [2.508, 2.688, 8.736], [2.836, 2.951, 5.414], [4.642, 4.984, 4.284]]}}, "structure_relaxed_by_dft": {"cubic_cell_side_angstrom": 10.806, "positions_angstrom": {"In": [[7.517, 8.376, 7.554], [7.61, 3.367, 0.979], [2.748, 2.53, 2.173], [7.988, 3.668, 6.294], [7.357, 7.723, 0.109], [10.181, 8.459, 2.417], [5.108, 10.205, 1.803], [10.495, 1.373, 0.653], [1.54, 7.301, 10.201], [9.936, 2.92, 8.939]], "Mg": [[4.655, 5.168, 7.597], [10.379, 3.753, 3.4], [9.983, 9.747, 9.635], [0.923, 4.266, 0.093], [7.056, 5.241, 9.068], [10.325, 6.433, 5.198], [1.989, 10.142, 1.664], [5.275, 8.024, 5.527], [2.845, 0.525, 6.862]], "O": [[9.056, 9.877, 7.772], [9.12, 7.259, 3.872], [10.128, 10.638, 5.482], [3.505, 0.708, 1.175], [8.605, 9.826, 2.947], [4.121, 3.311, 0.82], [1.192, 5.877, 4.202], [7.362, 5.328, 0.218], [4.214, 3.527, 8.922], [2.291, 0.39, 4.899], [3.112, 8.649, 9.912], [1.913, 2.374, 6.974], [6.363, 7.098, 3.944], [2.454, 5.599, 0.263], [9.503, 0.988, 9.549], [3.953, 2.926, 3.823], [6.831, 9.286, 5.795], [6.949, 0.938, 7.933], [7.567, 1.727, 5.16], [9.434, 7.479, 6.632], [3.555, 4.763, 5.924], [1.151, 1.205, 2.18], [9.7, 3.455, 0.237], [3.517, 0.888, 8.967], [0.516, 5.44, 6.819], [0.021, 5.727, 9.977], [8.172, 9.547, 10.317], [0.689, 10.228, 0.105], [1.335, 10.385, 7.742], [3.543, 7.353, 4.795], [6.392, 4.191, 7.478], [3.964, 9.565, 6.236], [9.236, 7.439, 0.945], [6.011, 0.188, 3.524], [8.354, 1.18, 1.037], [9.688, 1.835, 3.288], [0.937, 2.825, 4.543], [1.043, 2.616, 9.917], [0.87, 9.658, 3.32], [5.824, 9.287, 8.53], [1.204, 7.576, 1.565], [5.77, 0.184, 0.022], [8.899, 4.62, 8.225], [3.545, 9.139, 2.777], [6.682, 2.488, 2.626], [3.97, 5.682, 2.616], [9.607, 2.427, 6.919], [4.783, 1.617, 6.184], [9.197, 4.775, 5.003], [6.585, 2.521, 10.085], [8.073, 6.994, 8.995], [5.797, 8.306, 1.281], [5.604, 6.964, 7.086], [8.823, 4.654, 2.399], [0.133, 8.111, 8.781], [1.165, 4.092, 2.054], [1.185, 8.141, 5.724], [6.419, 4.323, 4.618], [2.948, 6.618, 7.92], [5.219, 6.19, 9.548]], "Sn": [[9.945, 6.349, 8.273], [7.956, 0.897, 3.026], [4.459, 7.849, 8.602], [4.599, 1.768, 10.456], [5.706, 2.102, 4.403], [0.449, 0.826, 4.137], [7.509, 0.561, 9.912], [2.022, 5.921, 2.344], [2.253, 6.32, 6.031], [10.755, 9.262, 6.885], [2.644, 9.221, 4.62], [7.789, 5.649, 3.768]], "Zn": [[5.641, 2.462, 7.846], [2.148, 10.357, 9.502], [7.751, 8.715, 4.239], [0.382, 3.438, 6.327], [4.226, 4.944, 10.593], [5.629, 10.571, 6.877], [8.62, 0.669, 6.62], [4.816, 7.392, 2.603], [9.323, 5.557, 0.613], [2.502, 2.694, 8.71], [2.838, 2.923, 5.415], [4.614, 4.985, 4.287]]}}, "run_times": ["r²SCAN response to a field in our DFT code, 4 runs (101 to 105 atoms): 28 to 34 s each on one H100."]}